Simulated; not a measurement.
{"formula": "GeTe", "space_group": "R3m", "property": "point defect", "of": {"defect": "Cr on Ge's site"}, "method": {"name": "HSE06 supercell at one k-point, with the atoms relaxed from where r²SCAN+rVV10 left them after a search in PBEsol, and corrected for its size, with r²SCAN+rVV10's changes of energy in a larger supercell of 100 atoms", "program": "VASP 6.6.1, with our DFT code for the band gap and the permittivities, our DFT code for the step to the valence-band top and the gap's change on relaxing, and pydefect 0.10.1 for the correction", "known_error": "Twelve levels of V to Ni in five semiconductors, none an oxide or halide, lay 0.2 eV too near the valence band on average and up to 0.75; those tests had no larger supercell and no relaxation in the hybrid. This method failed a later check on impurities in Ge, which was that check's only host with a gap under 1 eV. It missed 9 of 19 measured levels, and we allowed at most a fifth. With each missed one put at a band edge, it was off by 31% of the gap on average, and a guess of mid-gap by 24%. That leaves out 11 more, which it hadn't settled or hadn't been run for. This method failed a later check on 3d metals on a host atom's site, though it would have passed without the cases in Ge. It missed 10 of 29 measured levels, and we allowed at most a fifth. With each missed one put at a band edge, it was off by 22% of the gap on average, and a guess of mid-gap by 22%. That leaves out 16 more, which it hadn't settled or hadn't been run for. Of the 14 in hosts other than Ge it missed 1, and was off by 9%, against that guess's 22%. Any check of this hybrid's levels against measurement, here or in the notes, used r²SCAN's step from the supercell's highest filled level to the valence-band top. None was repeated with the hybrid's own step, which is used here. That step is calculated in our DFT code, and is taken to be the same in VASP."}, "notes": ["Charges from +4 to −2 were calculated, in a supercell of 50 atoms whose images lie 10.8 Å apart. There, at one mean-value k-point, away from Γ, VASP relaxed 46 defect structures with PBEsol, and then, with r²SCAN+rVV10, the best at each charge that the defect held. A relaxation stops, often at its first step in the second functional, once it is predicted to gain under 4 meV more in the first or 8 meV in the second, and that gain is counted. One that runs out of steps may have up to 50 meV left. The size correction (after Kumagai and Oba) uses a static permittivity of 39 to 104 by axis.", "Where Cr has a partly filled d or f shell, its levels are less sure, since its starting structures and spins come from semilocal functionals, and a hybrid too can misplace such a shell.", "Only the nearest neighbours are listed, so longer bonds may be left out.", "The remaining notes are on the crystal's structure and ground state.", "A real form can lie above another if it is made at high pressure or temperature. DFT can also misrank two forms, as r²SCAN puts rutile above anatase, and hcp Co above bcc.", "Without spin–orbit coupling, a narrow gap in r²SCAN+rVV10 of a compound of Sb, Te, Hg or Tl can be too wide as well as too narrow."], "caution": "The crystal's structure or ground state is in some doubt; see the notes after the results.", "values": {"host_band_gap_eV": 0.73, "stable_charges": [0, -1], "transition_levels": [{"charges": "0/-1", "above_valence_band_eV": 0.48, "below_conduction_band_eV": 0.24}], "capture_of_a_carrier": {"charge_before": -1, "captures": "hole", "zero_phonon_line_eV": 0.48, "relaxation_energy_eV": 0.1, "mean_phonon_energy_meV": null, "huang_rhys_factor": null, "classical_barrier_to_nonradiative_capture_eV": null, "emission_peak_if_radiative_eV": 0.38, "emission_width_at_300_K_eV": 0.17}}, "structure": {"cell": {"a": 4.172, "c": 10.81}, "sites": [["Ge", "3a", 0, 0, 0], ["Te", "3a", 0, 0, 0.4677]], "relaxed_in": "r²SCAN+rVV10", "starting_structure": "a calculated one from the Materials Project"}, "ground_state": {"method": "r²SCAN+rVV10", "program": "our DFT code", "energy_above_hull_meV_per_atom": 24, "magnetic_order": "none"}, "notes_on_the_results": {"notes": ["VASP then relaxed the perfect cell and nine of the defect's structures in HSE06, on the same lattice but without dispersion forces. The perfect cell's atoms moved by up to 0.01 Å, which gained 0.02 eV, and the defect's structures were given the same moves beforehand. The valence-band top is the perfect cell's highest level, moved by HSE06's own step from its k-point to the true top, and the gap of 0.7 eV is HSE06's by our DFT code. These values leave out spin–orbit coupling, which narrows the ground state's gap by 0.08 eV. The step from the perfect cell's highest filled level to the valence-band top is 0.48 eV, by two HSE06 runs in our DFT code: the relaxed perfect supercell at its one k-point, and the crystal's own cell on a k-mesh, with its atoms given that part of the supercell's moves which keeps the crystal's symmetry. Having only one k-point shifts that level, usually downwards through the exact exchange, and counting the step from it cancels that error.", "With r²SCAN+rVV10, VASP also relaxed the states that are stable or nearly so in a larger supercell, of 100 atoms whose images lie 14.0 Å apart, and corrected them likewise. That changed their energies by −0.25 eV at +1, −0.13 eV at 0 and −0.04 eV at −1. HSE06 wasn't run in that cell, and its energies at those charges are given the same changes. A still larger cell might move a level by up to as much again, either way.", "As the Fermi level rises through the gap, the defect's charge goes from 0 to −1. (0/−1) lies 0.48 eV above the valence-band top and 0.24 eV below the conduction-band bottom. No positive state was found to be stable in the gap (though the crossing (+1/0) lies only 0.11 eV inside the valence band).", "Counting from the valence-band top, the study from r²SCAN+rVV10's energies, in the same gap, has (+1/0) at 0.09 eV; (0/−1) at 0.44 eV.", "At a charge of 0, with four unpaired electrons and 90% of the atoms' spin on one Cr, it has 6 Te at 2.81 to 3.06 Å, where Ge had 6 Te at 2.80 to 3.24 Å. At a charge of −1, with five unpaired electrons and 89% of the atoms' spin on one Cr, it has 6 Te at 2.88 to 3.10 Å, where Ge had 6 Te at 2.80 to 3.24 Å.", "In HSE06 some of the charge is in a band at a charge of +4 and −2, so those are left out.", "The defect's own relaxation in HSE06 gained 0.04 eV at +2, 0.01 eV at +1, 0.02 eV at 0 and 0.02 eV at −1.", "At a charge of −1 the defect can capture a hole from the valence-band top, which frees 0.48 eV. The atoms then move, by 2.5 amu^½ Å in mass-weighted distance, and give 0.10 eV to phonons, so the emission peaks at 0.38 eV. Of that relaxation, 0.03 eV is the correction for the cell's size, mostly for the ions' polarisation beyond it. The motion and its forces are only those within the cell. They relax too little within the cell for the phonons' energy to be told from noise, but by a classical estimate the band is 0.17 eV wide at half its height at 300 K. As it came, that energy is 13 meV, for a Huang–Rhys factor of 7.7, which is only for information. The two states' parabolas cross 0.36 eV up, which is the classical barrier to capture without light. Any error in HSE06's gap passes into these energies. This isn't the light of a transition within Cr's own d or f shells, which wasn't calculated. With so little relaxation the barrier can't be told from noise either. In our one test, HSE06 put the emission of C in GaN 0.6 eV too low.", "The functionals r²SCAN+rVV10 and HSE06 agree that this defect can turn negative (an acceptor level), but not on whether it can also turn positive (a donor level): in r²SCAN+rVV10 it is stable at a charge of +1, 0 and −1; in HSE06 at 0 and −1. A level counts here however deep it is, and needn't dope the crystal. The one level that can be compared is (0/−1): r²SCAN+rVV10 and HSE06 put it 60% and 66% of the way up their gaps, and differ by 6% of the gap. These results aren't independent: the hybrid starts from r²SCAN+rVV10's structures and spins and tries no other charge, and r²SCAN+rVV10 takes HSE06's band edges. The defect wasn't calculated in DD-RSH-CAM.", "The remaining notes are on the crystal's structure and ground state.", "The crystal lies 24 meV per atom above another structure of this formula, one from Alexandria in space group R-3m, whose strongest bonds, judged by their lengths, form layers."]}, "run_times": {"this_property": ["Our DFT code, r²SCAN single point, 2 runs (2 atoms): 4 s (9×9×9 k-mesh) and 7 s (196 k-points) on 4 vCPUs (Intel Xeon).", "Our DFT code, r²SCAN single point with band energies, 4 runs (2 atoms): from 4 s (432 k-points, bands at 45 k-points) to 12 s (432 k-points, bands at 249 k-points) on 4 vCPUs, summing to 24 s.", "Our DFT code, HSE06 single point with band energies (2 atoms, 7×7×7 k-mesh, bands at 8 k-points): 24 s on 16 vCPUs (AMD EPYC).", "Our DFT code, r²SCAN DFPT Γ-point phonons, permittivity and Born charges with their ground state (2 atoms, 9×9×9 k-mesh, 18×18×18 k-mesh for the density and further k-points of its own for the field's response): 2.0 min on 4 vCPUs (AMD EPYC).", "pydefect, finite-size charge corrections, 56 runs: 1 to 3 s each on 4 vCPUs (AMD EPYC), summing to 2.3 min.", "Our DFT code, HSE06 single point of the perfect supercell for the step to the valence-band top (50 atoms, 1 k-point): 28 s on 16 vCPUs (Intel Xeon).", "Our DFT code, HSE06 single point with band edges, on the relaxed atoms, for the step to the valence-band top (2 atoms, 448 k-points): 20 s on 16 vCPUs (Intel Xeon).", "Our DFT code, HSE06 single point with band edges for the step to the valence-band top (2 atoms, 448 k-points): 7 s on 16 vCPUs (Intel Xeon).", "Its runs, timed or not, include those on the perfect crystal, and the semilocal search for the defect's structures."]}}